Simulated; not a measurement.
{"formula": "K2PbSeS", "space_group": "P2_1/m", "property": "band gap", "method": {"name": "HSE06, without phonons or spin–orbit coupling, but for the values that name the coupling", "program": "dft", "known_error": "In our tests on 150 semiconductors to which it gave 1 to 4 eV, HSE06 missed the measured gap by 0.3 eV on average, and was up to about 1 eV too narrow in ionic ones."}, "notes": ["HSE06's band edges were sought on its k-mesh, at points where the ground state's bands lie at or near their edges, and where its own levels pointed to a narrower gap. So a place that symmetry doesn't fix is usually taken from those bands, and is only rough.", "The change that spin–orbit coupling makes to the gap is from HSE06 made self-consistent with it.", "In our tests on 16 gaps under 4 eV, HSE06 with the coupling was 0.2 eV narrower than measured on average, and it can be 1 eV narrower in an ionic crystal.", "Coordinates of k are in the reciprocal axes of the conventional cell."], "structure": {"cell": {"a": 8.98, "b": 4.32, "c": 9.358, "beta": 102.68}, "sites": [["K", "2e", 0.1364, 0.25, 0.3932], ["K", "2e", 0.2935, 0.25, 0.9024], ["Pb", "2e", 0.5079, 0.25, 0.3603], ["Se", "2e", 0.6398, 0.25, 0.821], ["S", "2e", 0.7885, 0.25, 0.3453]], "relaxed_in": "r²SCAN+rVV10", "starting_structure": "a calculated one from the Alexandria database"}, "values": {"band_gap_eV": 1.74, "gap_type": "indirect", "valence_top_at": "near k = (0.48, 0.12, 0.03)", "conduction_bottom_at": "near k = (0.2, 0, −0.31)", "least_direct_gap_eV": 1.98, "least_direct_gap_at": "Γ", "band_gap_with_spin_orbit_eV": 1.59, "least_direct_gap_with_spin_orbit_eV": 1.81}, "ground_state": {"method": "r²SCAN+rVV10", "program": "dft", "energy_above_hull_meV_per_atom": 37, "band_gap_eV": 1.45, "band_gap_with_spin_orbit_eV": 1.3, "magnetic_order": "none"}, "run_times": {"this_property": ["HSE06 single point with band energies, 2 runs (10 atoms, bands at 4 k-points): 14 s (12 k-points) and 55 s (48 k-points) on 16 vCPUs (Intel Xeon).", "HSE06+SOC single point with band energies (10 atoms, 12 k-points, bands at 4 k-points): 3.1 min on 16 vCPUs (Intel Xeon).", "Together these used 68 vCPU-minutes."]}}